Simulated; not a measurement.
{"series": "CH2CHCC*, on the clean faces of conductors", "what_changes": "the face", "about": "These values are gathered from the members' own records, and the series may have further members that aren't given here. A pair of members is compared in the methods that have both. The methods disagree on it if two put it in opposite orders, each by more than any stated margin, and it's otherwise too close to tell if one is within that margin. Signs are counted likewise. A percentage is null where the mean size is within the margin. Agreement between methods doesn't show that they're right.", "quantities": [{"quantity": "the energy of 4 CH4(g) → CH2CHCC* + 6.5 H2(g), in eV", "methods_and_checks": ["Plane-wave PAW DFT. rev-vdW-DF2 made the structures and vibrations, from starts that learned potentials proposed, and r²SCAN+rVV10, optB88-vdW and RPBE are single points on those structures. optB88-vdW is close kin to rev-vdW-DF2, so their agreement shows little, and RPBE has no dispersion, so it binds large fragments too weakly. A star marks what is adsorbed. Each fragment is alone in its cell on a clean face, where a film that grows is crowded and rough. Energies are electronic, with no zero-point energy unless they say so. Against 9 binding energies of H, O and small molecules on Ru, Rh and Ir, derived from measurements, the mean absolute error was 0.33 eV (29% of the mean size) in rev-vdW-DF2, 0.49 (43%) in r²SCAN+rVV10, 0.33 (29%) in optB88-vdW and 0.29 (25%) in RPBE. In rev-vdW-DF2, all of them were too strong. RPBE's error is mostly that of NH₃ and two alkanes, which it binds too weakly or not at all. In rev-vdW-DF2, 7 differences between them of over 0.2 eV (0.61 on average) were 25% off, and 100% had the right sign. So rev-vdW-DF2 missed our pass mark (0.2 eV and 25%, with differences under 50% off and 85% right in sign). Trends between faces are barely tested. No measured case had a halogen, a precursor or a large ligand, or was on Mo or a compound."], "members": [{"member": "Al₃Ta(110)", "rev-vdW-DF2": 5.02, "r²SCAN+rVV10": 5.66, "optB88-vdW": 4.94, "RPBE": 6.19}, {"member": "C54-TiSi₂(131)", "rev-vdW-DF2": 3.91, "r²SCAN+rVV10": 4.49, "optB88-vdW": 3.9, "RPBE": 5.28}, {"member": "CoAl(110)", "rev-vdW-DF2": 4.52, "r²SCAN+rVV10": 4.86, "optB88-vdW": 4.62, "RPBE": 5.86}, {"member": "Cu(111)", "rev-vdW-DF2": 6.08, "r²SCAN+rVV10": 6.5, "optB88-vdW": 5.98, "RPBE": 7.05}, {"member": "IrAl(110)", "rev-vdW-DF2": 5.15, "r²SCAN+rVV10": 5.55, "optB88-vdW": 5.28, "RPBE": 6.47}, {"member": "Mo(110)", "rev-vdW-DF2": 2.7, "r²SCAN+rVV10": 3.04, "optB88-vdW": 2.84, "RPBE": 4.13}, {"member": "Mo(111)", "rev-vdW-DF2": 2.92, "r²SCAN+rVV10": 3.26, "optB88-vdW": 3.09, "RPBE": 4.38}, {"member": "Mo(321)", "rev-vdW-DF2": 2.53, "r²SCAN+rVV10": 2.87, "optB88-vdW": 2.68, "RPBE": 3.98}, {"member": "Ni₂Al₃(10-11)", "rev-vdW-DF2": 4.1, "r²SCAN+rVV10": 4.56, "optB88-vdW": 3.97, "RPBE": 5.24}, {"member": "PtSi(011)", "note": "It moves an atom of the slab by 0.99 Å, so it doesn't simply lie on the face as that was cut.", "rev-vdW-DF2": 5.38, "r²SCAN+rVV10": 5.7, "optB88-vdW": 5.27, "RPBE": 6.46}, {"member": "Rh(100)", "rev-vdW-DF2": 3.43, "r²SCAN+rVV10": 3.69, "optB88-vdW": 3.56, "RPBE": 4.95}, {"member": "RhAl(110)", "rev-vdW-DF2": 5.44, "r²SCAN+rVV10": 5.98, "optB88-vdW": 5.4, "RPBE": 6.56}, {"member": "Ru(10-15)", "rev-vdW-DF2": 2.87, "r²SCAN+rVV10": 3.22, "optB88-vdW": 3.0, "RPBE": 4.28}, {"member": "RuAl(110)", "rev-vdW-DF2": 4.18, "r²SCAN+rVV10": 4.5, "optB88-vdW": 4.33, "RPBE": 5.58}, {"member": "Ti₅Si₃(0001)", "note": "It has no spin in r²SCAN+rVV10, which would make the slab a stronger magnet. Its energy includes rev-vdW-DF2's change with spin less the clean slab's, of -0.01 eV. It had the program's warning on its electronic state: unconfirmed state.", "rev-vdW-DF2": 3.13, "r²SCAN+rVV10": 3.66, "optB88-vdW": 3.15, "RPBE": 4.58}, {"member": "β-Mo₂N(001)", "note": "It had the program's warning on its electronic state: density in vacuum.", "rev-vdW-DF2": 3.69, "r²SCAN+rVV10": 4.11, "optB88-vdW": 3.74, "RPBE": 5.19}], "agreement": {"margin": 0.05, "all methods but RPBE": {"on_each_member's_sign": {"agree": 16, "disagree": 0}, "on_each_pair's_order": {"agree": 113, "disagree": 2, "too_close_to_tell": 5}}, "all methods": {"on_each_member's_sign": {"agree": 16, "disagree": 0}, "on_each_pair's_order": {"agree": 111, "disagree": 2, "too_close_to_tell": 7}}, "r²SCAN+rVV10 against rev-vdW-DF2": {"on_each_member's_sign": {"agree": 16, "disagree": 0}, "on_each_pair's_order": {"agree": 114, "disagree": 2, "too_close_to_tell": 4}, "mean_difference": 0.413, "mean_absolute_difference_as_percent_of_the_mean_size": 10.1, "mean_absolute_difference_in_changes_between_members_as_percent_of_their_mean_size": 9.4}, "optB88-vdW against rev-vdW-DF2": {"on_each_member's_sign": {"agree": 16, "disagree": 0}, "on_each_pair's_order": {"agree": 118, "disagree": 0, "too_close_to_tell": 2}, "mean_difference": 0.0438, "mean_absolute_difference_as_percent_of_the_mean_size": 2.5, "mean_absolute_difference_in_changes_between_members_as_percent_of_their_mean_size": 9.5}, "RPBE against rev-vdW-DF2": {"on_each_member's_sign": {"agree": 16, "disagree": 0}, "on_each_pair's_order": {"agree": 116, "disagree": 0, "too_close_to_tell": 4}, "mean_difference": 1.32, "mean_absolute_difference_as_percent_of_the_mean_size": 32.5, "mean_absolute_difference_in_changes_between_members_as_percent_of_their_mean_size": 14.7}}}]}